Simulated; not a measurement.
{"formula": "La6IrTe2", "space_group": "P-62m", "property": "magnetic moments under pressure", "method": {"name": "r²SCAN+rVV10, from cells of slightly less and more volume with the shape and atoms relaxed, at 0 K", "program": "dft", "known_error": "In our tests of r²SCAN on three strongly magnetic metals, the net moment's fall with pressure was within 12% of the measured one in two of them, but three times too small in YFe₂, and in 29 crystals whose d ln m/d ln V was 1 or more, another meta-GGA found no magnetic order in half, and typically differed by a factor of two in the rest."}, "notes": ["The values leave out spin–orbit coupling."], "caution": "The crystal's structure or ground state is in some doubt; see the notes after the results.", "values": {"log_moment_slope_with_log_volume": 5.49, "hydrostatic_bulk_modulus_GPa": 52.6}, "structure": {"cell": {"a": 8.809, "c": 4.073}, "sites": [["La", "3f", 0.4118, 0, 0], ["La", "3g", 0.7597, 0, 0.5], ["Ir", "1a", 0, 0, 0], ["Te", "2d", "1/3", "2/3", 0.5]], "relaxed_in": "r²SCAN+rVV10", "starting_structure": "a calculated one from the Alexandria database"}, "ground_state": {"method": "r²SCAN+rVV10", "program": "dft", "energy_above_hull_meV_per_atom": 12, "magnetic_order": "ferromagnetic", "kind_of_order_is_decided_in_this_method": false}, "notes_on_the_results": {"notes": ["With 2% less and more volume (steps of 0.02 in ln V), and the shape and atoms relaxed, in the same magnetic order, the pressure changes by +1.10 and −1.01 GPa, which is a bulk modulus of 52.6 GPa. Each 1% of volume changes a by 0.32% and c by 0.36%.", "The integral of the spin density's size, which is 0.22 μB per atom, changes by −11.56% when squeezed and by +10.39% when stretched, so d ln m/d ln V is 5.49. The net moment changes by +0.010 and −0.027 μB per formula unit.", "The remaining notes are on the crystal's structure and ground state.", "The magnetic order is undecided, since the lowest states are too close to rank with confidence. DFT often gives a metal weak moments that the real one lacks, so this one's may not be real.", "In its magnetic order, a distortion shifts atoms by up to 0.01 Å, which is averaged out in the structure that is given."]}, "run_times": {"this_property": ["r²SCAN+rVV10 relaxation in a fixed cell, 6 runs (9 atoms, 336 k-points, spin-polarised): from 83 s (3 steps) to 3.2 min (5 steps) on 16 vCPUs, summing to 13 min."]}}